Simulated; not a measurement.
{"formula": "La2Fe5Co12", "space_group": "R-3m", "property": "orbital make-up of the electronic states", "method": {"name": "r²SCAN, with Löwdin's projections of the states", "program": "our DFT code", "known_error": "In our tests on 61 crystals, our DFT code and VASP agreed within 0.05 eV on a centre and 1 point on a share nine times in ten, but another choice of orbitals often changes a share by 10 to 60% of itself, and typically moves a centre by 0.1 eV, or by 0.3 for an early metal's d and 0.7 for a metal's p."}, "notes": ["Our DFT code projects the states on free atoms' orbitals, made orthogonal by Löwdin's method, and our own script averages over energy, so counts and shares are approximate.", "A shell's centre is the mean energy of the middle 80% of its filled states, over all its element's atoms, and its marks are the means around their 10% and 90% points. Its count includes its share of the bonds, so a formally empty shell has one too.", "Energies are from the Fermi level, and states are counted down to −12 eV, or −17 for La 5d. A shell may have gaps between its marks, so its centre is a mean and needn't be a level. Weight in a distant band can pull a mark far out, and the centre too.", "Densities of states are of both spins, and are converged to about 5%, except beside narrow peaks and in dips. Those at the Fermi level are averaged over about 0.1 eV, so beside a steep edge they take in its tail.", "The rest of the states lies in shells that aren't named, such as most elements' outer s, or in no orbital, as between the atoms. Most metals' empty p shells aren't projected on, so their neighbours' counts and shares take in part of that weight.", "The d shell of La is wide enough to take in part of the neighbours' states, so its weight in the filled states and at the Fermi level can be too high.", "The f shell of La is empty in the free atom, so its count is mixed in from other states, and its weight in the filled states and at the Fermi level depends much on the projection.", "The remaining notes are on the crystal's structure and ground state.", "r²SCAN puts the magnetic metals Cr, Fe and Co too low in energy beside many of their compounds, so one that has been made can seem unstable, most of all where that element is among its competing phases.", "r²SCAN can give a metal moments that are too large, or that the real one lacks, and can choose the wrong order."], "structure": {"cell": {"a": 8.488, "c": 12.371}, "sites": [["La", "6c", 0, 0, 0.3446], ["Fe", "6c", 0, 0, 0.0947], ["Fe", "9d", 0.5, 0, 0.5], ["Co", "18f", 0.2824, 0, 0], ["Co", "18h", 0.1638, 0.8362, 0.1738]], "relaxed_in": "r²SCAN", "starting_structure": "a calculated one from the Alexandria database"}, "values": {"filled_shells": {"La 5d": {"electrons_per_atom": 2.6, "centre_eV": -2.63, "lower_mark_eV": -5.2, "upper_mark_eV": -0.6}, "La 4f": {"electrons_per_atom": 0.2, "centre_eV": -1.86, "lower_mark_eV": -4.0, "upper_mark_eV": -0.3}, "Fe 3d": {"electrons_per_atom": 6.7, "centre_eV": -2.9, "lower_mark_eV": -4.9, "upper_mark_eV": -1.1}, "Co 3d": {"electrons_per_atom": 7.7, "centre_eV": -2.66, "lower_mark_eV": -4.5, "upper_mark_eV": -1.0}}, "states_at_the_fermi_level_per_eV_per_atom": 0.81, "mean_states_per_eV_per_atom_in_ranges_from_the_fermi_level": {"−1.5 to 0 eV": 0.94, "−0.3 to 0 eV": 0.76, "0 to 0.3 eV": 0.85, "0 to 1.5 eV": 1.0}, "shares_at_the_fermi_level_percent": {"Co 3d": 65, "Fe 3d": 15, "La 5d": 7, "La 4f": 1, "the rest": 12}, "states_at_the_fermi_level_per_eV_per_atom_of_its_element": {"La 5d": 0.5, "La 4f": 0.086, "Fe 3d": 0.47, "Co 3d": 0.83}}, "ground_state": {"method": "r²SCAN", "program": "our DFT code", "energy_above_hull_meV_per_atom": 126, "magnetic_order": "ferromagnetic"}, "notes_on_the_results": {"notes": ["Within 1.5 eV of the Fermi level the density of states, per eV and atom and averaged over about 0.1 eV, is highest (1.66) at −1.45 eV. Within 1.5 eV of the Fermi level it is lowest (0.51) at −0.30 eV."]}, "run_times": {"this_property": ["Our DFT code, r²SCAN single point with density of states (19 atoms, 6×6×6 k-mesh, 11×11×11 k-mesh for the density of states, spin-polarised): 4.1 min on 16 vCPUs (Intel Xeon)."]}}